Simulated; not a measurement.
{"formula": "HgBeTe2", "space_group": "Pmc2_1", "property": "infrared spectrum", "method": {"name": "r²SCAN+rVV10, from the harmonic vibrations at Γ and the Born charges, with the response to a field in r²SCAN", "program": "dft", "known_error": "In our tests of r²SCAN on 200 measured infrared and Raman lines of 41 crystals, half of the frequencies were within 1.6% and nine in ten within 7%, soft ones worst, but no intensity was compared with a measurement."}, "notes": ["By symmetry, the optical modes are 4A2, seen in Raman spectra alone; and 7A1 + 3B1 + 7B2, seen in both Raman and infrared spectra.", "Only a few kinds of bond are examined in naming a mode's motion, so it may also stretch others.", "The lines are at their harmonic, transverse frequencies. Stability away from Γ wasn't calculated. Intensities are areas, averaged over directions and for a mole of the formula as it's written. A relative one has the largest as 100, and is null where symmetry forbids the line. Brackets give the direction of the field that is absorbed. Only the main shares of the kinetic energy are given.", "The values leave out spin–orbit coupling.", "The remaining notes are on the crystal's structure and ground state.", "Without spin–orbit coupling, a narrow gap in r²SCAN+rVV10 of a compound of Sb, Te, Hg or Tl can be too wide as well as too narrow.", "With spin–orbit coupling a gap in r²SCAN+rVV10 is usually too narrow, so it needn't be nearer the real one than the gap without."], "values": {"infrared_active_lines": 17, "strongest_line_cm-1": 377, "its_intensity_km_per_mol": 309, "total_intensity_km_per_mol": 1071, "highest_polar_longitudinal_frequency_cm-1": 479, "lines": [{"frequency_cm-1": 23, "symmetry": "A2", "relative_intensity": null, "raman_active": true, "kinetic_energy": "Hg 76%, Te 24%"}, {"frequency_cm-1": 29, "symmetry": "A1 (∥ c)", "relative_intensity": 0, "raman_active": true, "kinetic_energy": "Hg 67%, Te 33%"}, {"frequency_cm-1": 40, "symmetry": "B1 (∥ a)", "relative_intensity": 4, "raman_active": true, "kinetic_energy": "Te 59%, Hg 37%"}, {"frequency_cm-1": 49, "symmetry": "B2 (∥ b)", "relative_intensity": 0, "raman_active": true, "kinetic_energy": "Hg 70%, Te 30%"}, {"frequency_cm-1": 53, "symmetry": "A2", "relative_intensity": null, "raman_active": true, "kinetic_energy": "Te 95%"}, {"frequency_cm-1": 70, "symmetry": "A1 (∥ c)", "relative_intensity": 8, "raman_active": true, "kinetic_energy": "Te 65%, Hg 31%"}, {"frequency_cm-1": 97, "symmetry": "B2 (∥ b)", "relative_intensity": 13, "raman_active": true, "kinetic_energy": "Te 52%, Hg 46%"}, {"frequency_cm-1": 120, "symmetry": "A2", "relative_intensity": null, "raman_active": true, "kinetic_energy": "Te 76%, Hg 24%"}, {"frequency_cm-1": 123, "symmetry": "B1 (∥ a)", "relative_intensity": 12, "raman_active": true, "kinetic_energy": "Te 80%, Hg 20%"}, {"frequency_cm-1": 124, "symmetry": "A1 (∥ c)", "relative_intensity": 4, "raman_active": true, "kinetic_energy": "Te 56%, Hg 43%"}, {"frequency_cm-1": 134, "symmetry": "A1 (∥ c)", "relative_intensity": 0, "raman_active": true, "kinetic_energy": "Te 97%"}, {"frequency_cm-1": 135, "symmetry": "B2 (∥ b)", "relative_intensity": 4, "raman_active": true, "kinetic_energy": "Te 76%, Hg 24%"}, {"frequency_cm-1": 138, "symmetry": "B2 (∥ b)", "relative_intensity": 3, "raman_active": true, "kinetic_energy": "Te 92%"}, {"frequency_cm-1": 151, "symmetry": "A1 (∥ c)", "relative_intensity": 7, "raman_active": true, "kinetic_energy": "Te 86%"}, {"frequency_cm-1": 155, "symmetry": "B2 (∥ b)", "relative_intensity": 0, "raman_active": true, "kinetic_energy": "Te 91%"}, {"frequency_cm-1": 377, "symmetry": "B1 (∥ a)", "relative_intensity": 100, "raman_active": true, "kinetic_energy": "Be 93%", "motion": "stretches Be–Te"}, {"frequency_cm-1": 385, "symmetry": "A2", "relative_intensity": null, "raman_active": true, "kinetic_energy": "Be 95%", "motion": "stretches Be–Te"}, {"frequency_cm-1": 425, "symmetry": "A1 (∥ c)", "relative_intensity": 37, "raman_active": true, "kinetic_energy": "Be 94%", "motion": "stretches Be–Te"}, {"frequency_cm-1": 428, "symmetry": "A1 (∥ c)", "relative_intensity": 74, "raman_active": true, "kinetic_energy": "Be 97%", "motion": "stretches Be–Te"}, {"frequency_cm-1": 431, "symmetry": "B2 (∥ b)", "relative_intensity": 17, "raman_active": true, "kinetic_energy": "Be 97%", "motion": "stretches Be–Te"}, {"frequency_cm-1": 469, "symmetry": "B2 (∥ b)", "relative_intensity": 62, "raman_active": true, "kinetic_energy": "Be 97%", "motion": "stretches Be–Te"}]}, "structure": {"cell": {"a": 4.214, "b": 7.481, "c": 7.079}, "sites": [["Hg", "2a", 0, 0.1721, 0], ["Be", "2b", 0.5, 0.343, 0.4889], ["Te", "2a", 0, 0.19, 0.3944], ["Te", "2b", 0.5, 0.3668, 0.8352]], "relaxed_in": "r²SCAN+rVV10", "starting_structure": "a calculated one from the Alexandria database"}, "ground_state": {"method": "r²SCAN+rVV10", "program": "dft", "energy_above_hull_meV_per_atom": 36, "magnetic_order": "none"}, "notes_on_the_results": {"notes": ["The Born charges, as means over directions and each element's atoms, are 2.54 for Hg, 1.54 for Be and −2.04 for Te."]}, "run_times": {"this_property": ["r²SCAN+rVV10 finite-difference Γ-point phonons with their ground state (8 atoms, 108 k-points): 87 s on 16 vCPUs (Intel Xeon).", "r²SCAN DFPT permittivity and Born charges with their ground state (8 atoms, 108 k-points, 500-point k-mesh for the density and further k-points of its own for the field's response): 64 s on 16 vCPUs (AMD EPYC).", "Together these used 40 vCPU-minutes."]}}